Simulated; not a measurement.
{"formula": "YCuMgSe3", "space_group": "P2_1/m", "property": "Seebeck coefficient against doping and temperature", "of": {"carriers": "holes"}, "method": {"name": "Boltzmann equation at a constant relaxation time, on HSE06's bands with spin–orbit coupling, as our own script fitted them to its levels and r²SCAN's", "program": "The DFT code and BoltzTraP2 26.3.1", "known_error": "In our tests on 16 doped crystals with gaps under 1 eV in r²SCAN, it missed 66 measured coefficients by 20 μV/K in the median, and nine in ten by under 70."}, "notes": ["BoltzTraP2 interpolated the bands from 254 k-points that symmetry leaves distinct, and misses further points near the edges by about 1 meV.", "Each mass is that of one parabolic band with as many holes and the same conductivity or Seebeck coefficient.", "While one sign of carrier conducts, the coefficient depends on how the relaxation time changes with energy, and not on its length. The second set of values has scattering in proportion to the density of states, which in doped crystals missed measurements by more, nearly always falling short, and sometimes had the wrong sign.", "The highest power factor is sought among the dopings of 10¹⁷ to 10²¹ per cm³ that give the coefficient the carriers' own sign, and leave the Fermi level within 0.5 eV of the gap.", "Doping only moves the Fermi level in the static crystal's bands, which is crude at 10²¹ per cm³. Phonon drag and polarons are left out, and whether the crystal can be so doped or so heated isn't calculated.", "The remaining notes are on the crystal's structure and ground state.", "r²SCAN puts Cu's and Ag's filled d levels too high, so such a compound's gap is typically 0.6 to 1.1 eV too narrow, and can close."], "caution": "Some of these results are doubtful; see the notes after them.", "structure": {"cell": {"a": 7.86, "b": 3.864, "c": 8.672, "beta": 102.26}, "sites": [["Y", "2e", 0.185, 0.25, 0.2451], ["Cu", "2e", 0.0768, 0.25, 0.5764], ["Mg", "2e", 0.6618, 0.25, 0.1612], ["Se", "2e", 0.0919, 0.25, 0.8615], ["Se", "2e", 0.5824, 0.25, 0.8463], ["Se", "2e", 0.7506, 0.25, 0.4873]], "relaxed_in": "r²SCAN", "starting_structure": "a calculated one from the Alexandria database"}, "values": {"net_doping_per_cm3": [1e+18, 1e+19, 1e+20, 1e+21], "seebeck_coefficient_microvolt_per_K": {"300 K": [530, 334, 157, 20], "600 K": [616, 419, 225, 56], "900 K": [662, 464, 268, 94]}, "seebeck_coefficient_with_scattering_by_density_of_states_microvolt_per_K": {"300 K": [456, 262, 103, 18], "600 K": [563, 366, 181, 28], "900 K": [616, 418, 225, 48]}, "seebeck_coefficient_by_axis_microvolt_per_K": {"best conducting": {"300 K": [534, 339, 162, 18], "600 K": [620, 422, 228, 45], "900 K": [658, 460, 263, 75]}, "second": {"300 K": [510, 314, 132, 26], "600 K": [586, 388, 194, 168], "900 K": [664, 467, 279, 204]}, "third": {"300 K": [478, 281, 95, 129], "600 K": [597, 401, 226, 156], "900 K": [751, 555, 371, 209]}}, "conductivity_over_relaxation_time_1e18_per_ohm_m_s": {"300 K": [0.039, 0.38, 3.6, 23], "600 K": [0.032, 0.32, 3.1, 21], "900 K": [0.027, 0.27, 2.6, 19]}, "conductivity_over_relaxation_time_by_axis_1e18_per_ohm_m_s": {"best conducting": {"300 K": [0.099, 0.98, 9.3, 64], "600 K": [0.085, 0.85, 8.2, 57], "900 K": [0.072, 0.72, 7.0, 50]}, "second": {"300 K": [0.013, 0.13, 1.1, 2.4], "600 K": [0.0088, 0.087, 0.78, 4.3], "900 K": [0.0069, 0.068, 0.64, 6.0]}, "third": {"300 K": [0.0044, 0.042, 0.29, 0.86], "600 K": [0.0024, 0.024, 0.2, 1.8], "900 K": [0.0024, 0.024, 0.24, 2.6]}}, "undoped_seebeck_coefficient_microvolt_per_K": {"900 K": -332}, "undoped_seebeck_coefficient_with_scattering_by_density_of_states_microvolt_per_K": {"900 K": -759}, "undoped_seebeck_coefficient_by_axis_microvolt_per_K": {"best conducting": {"900 K": 87}, "second": {"900 K": -849}, "third": {"900 K": -748}}, "undoped_conductivity_over_relaxation_time_1e18_per_ohm_m_s": {"900 K": 0.00046}, "undoped_conductivity_over_relaxation_time_by_axis_1e18_per_ohm_m_s": {"best conducting": {"900 K": 0.00076}, "second": {"900 K": 0.00051}, "third": {"900 K": 0.00012}}, "undoped_carriers_of_each_sign_per_cm3": {"900 K": 5400000000000000.0}, "fermi_level_below_the_valence_band_top_eV": {"300 K": [-0.09, -0.03, 0.05, 0.23], "600 K": [-0.25, -0.13, 0.0, 0.22], "900 K": [-0.42, -0.24, -0.06, 0.2]}, "conductivity_mass_in_electron_masses": {"300 K": [0.73, 0.73, 0.79, 1.2], "600 K": [0.88, 0.88, 0.92, 1.3], "900 K": [1.0, 1.0, 1.1, 1.5]}, "seebeck_mass_in_electron_masses": {"300 K": [1.3, 1.3, 1.4, 0.66], "600 K": [1.3, 1.3, 1.3, 0.95], "900 K": [1.2, 1.2, 1.2, 1.1]}, "highest_power_factor_over_relaxation_time_1e10_W_per_m_K2_s": {"300 K": 8.9, "600 K": 17, "900 K": 23}, "doping_at_that_power_factor_per_cm3": {"300 K": 1e+20, "600 K": 2e+20, "900 K": 3e+20}, "seebeck_coefficient_at_that_power_factor_microvolt_per_K": {"300 K": 144, "600 K": 173, "900 K": 177}, "gap_of_these_bands_eV": 1.54}, "ground_state": {"method": "r²SCAN", "program": "dft", "energy_above_hull_meV_per_atom": 24, "magnetic_order": "none"}, "notes_on_the_results": {"notes": ["The bands are r²SCAN's, corrected by a fit to HSE06's own levels at 38 k-points. Near the edges the fit misses a point that is left out of it by about 6 meV, on average.", "The bands have a gap of 1.54 eV, against a gap of 0.97 eV in r²SCAN with spin–orbit coupling.", "Within 0.3 eV of their top, the valence bands have maxima at Γ (one valley) and at Γ (one valley, 0.29 eV lower). Near the valence band's top the fit misses one of HSE06's own levels by 30 meV, so a valley there may be only the fit's, and the holes' masses and coefficients may be well off.", "The undoped values hang on the gap, and the coefficient above all on the assumption that electrons and holes have the same relaxation time. At 900 K they hold only for a perfect crystal, since a real one's defects can outnumber so few carriers. At 900 K the coefficient can be tens of μV/K off, since the sums count no state over 18 kT from the Fermi level. At 300 and 600 K the gap is too wide for the sums to give them.", "The values without an axis are for grains of all orientations side by side. In so low a symmetry the axes are the conductivity's principal ones, which are found anew at each doping and temperature. It can conduct under 5% as well along the second and along the third as it does at best, so the coefficient there is of little use."]}, "run_times": {"this_property": ["r²SCAN+SOC single point with band energies, 6 runs (12 atoms, 36 k-points): from 11 s (bands at 8 k-points) to 37 s (bands at 72 k-points) on 16 vCPUs (AMD EPYC), summing to 2.5 min.", "Gaussian-process model of a hybrid's correction to the bands, 3 runs: 1 s each on 4 vCPUs (Intel Xeon), summing to 3 s.", "HSE06+SOC single point with band energies, 3 runs (12 atoms, 18 k-points, light settings): from 45 s (bands at 12 k-points) to 64 s (bands at 9 k-points) on 32 vCPUs, summing to 2.8 min.", "BoltzTraP2, band interpolation and Boltzmann transport (12 atoms, 8 bands, 254 irreducible k-points): 4 s on 4 vCPUs (Intel Xeon).", "BoltzTraP2, band interpolation and search for valleys (12 atoms, 8 bands, 254 irreducible k-points): 3 s on 4 vCPUs (Intel Xeon).", "Together these used 2.2 vCPU-hours."]}}